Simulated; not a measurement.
{"formula": "PbTaNbO6", "space_group": "P-31c", "property": "refractive index and optical absorption", "method": {"name": "r²SCAN with spin–orbit coupling, by independent particles, with the shift that would give HSE06's gap without the coupling, and without excitons, local fields or phonons", "program": "dft", "known_error": "In our tests it missed 15 measured gaps of compounds of Tl, Pb or Bi by 0.4 eV on average, mostly too low, and eight refractive indices were 4% too high."}, "notes": ["Each transition is smeared by 0.1 eV, which limits how well an onset is placed.", "The onsets share the error of HSE06's gap. In our tests on 25 oxides of early transition metals to which it gave 2 to 4 eV, HSE06 missed the measured gap, mostly an edge of absorption, by 0.4 eV on average, and was usually too wide.", "The remaining notes are on the crystal's structure and ground state.", "The gap in r²SCAN is typically 20 to 30% too narrow, by our tests.", "With spin–orbit coupling a gap in r²SCAN is usually too narrow, so it needn't be nearer the real one than the gap without."], "values": {"refractive_index_at_long_wavelengths": 2.2, "electronic_permittivity": 4.86, "refractive_index_at_589_nm": 2.28, "refractive_index_at_589_nm_by_polarisation": {"across c": 2.3, "along c": 2.26}, "birefringence_at_long_wavelengths": 0.046, "birefringence_at_589_nm": 0.04, "abbe_number": 21, "onset_of_direct_absorption_at_1_per_μm_eV": 3.85, "onset_above_band_gap_eV": 0.51, "onset_of_direct_absorption_at_10_per_μm_eV": 4.45, "direct_absorption_at_589_nm_per_μm": 0, "efficiency_of_an_ideal_solar_cell_0.5_μm_thick_by_direct_absorption_percent": 0.4}, "structure": {"cell": {"a": 5.33, "c": 10.611}, "sites": [["Pb", "2b", 0, 0, 0], ["Ta", "2c", "1/3", "2/3", 0.25], ["Nb", "2d", "2/3", "1/3", 0.25], ["O", "12i", 0.0004, 0.384, 0.1466]], "relaxed_in": "r²SCAN", "starting_structure": "a calculated one from the Alexandria database"}, "ground_state": {"method": "r²SCAN", "program": "dft", "energy_above_hull_meV_per_atom": 31, "magnetic_order": "none"}, "notes_on_the_results": {"notes": ["Every transition is moved up by 0.86 eV, which without the coupling would make the least direct gap 3.83 eV, as in HSE06. The coupling narrows r²SCAN's least direct gap by 0.21 eV, to 2.76 eV, which the shift makes 3.62 eV. It narrows r²SCAN's band gap by 0.13 eV, and the same change turns the 3.47 eV in HSE06 into 3.34 eV.", "The polarisations' onsets lie close together: their spread, from where one reaches 1 per μm to where all do, is 0.04 eV.", "Up to 11 eV, the mean ε₂, smoothed by 0.1 eV, has a peak of 7.8 at 5.9 eV.", "Without the coupling, by the same functional and shift, absorption would reach 1 per μm at 4.20 eV, which is 0.73 eV above its band gap of 3.47 eV; the spread between polarisations would be 0.21 eV; the index at 589 nm would be 2.26; the Abbe number would be 23.0; a film's efficiency would be 0.0%."]}, "run_times": {"this_property": ["r²SCAN single point, 2 runs (18 atoms): 12 s (48 k-points) and 16 s (196 k-points) on 4 vCPUs (Intel Xeon).", "HSE06 single point with band energies (18 atoms, 48 k-points, bands at 2 k-points): 37 s on 16 vCPUs (Intel Xeon).", "r²SCAN+SOC single point with band energies (18 atoms, 48 k-points, with a search for the band edges over many further k-points): 20 s on 16 vCPUs (Intel Xeon).", "r²SCAN+SOC single point with independent-particle optics (18 atoms, 75 k-points, 4,800-point k-mesh for the optics, 304 bands): 24 min on 16 vCPUs (Intel Xeon).", "r²SCAN single point with independent-particle optics (18 atoms, 75 k-points, 4,800-point k-mesh for the optics, 152 bands): 3.0 min on 16 vCPUs (Intel Xeon).", "r²SCAN single point with independent-particle optics (18 atoms, 75 k-points, 152 bands, k·p interpolation between the k-points): 95 s on 4 vCPUs (Intel Xeon).", "Together these used 7.7 vCPU-hours."]}}